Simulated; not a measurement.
{"formula": "BaNbSbO6", "space_group": "P-31c", "property": "point defect", "of": {"defect": "La on Ba's site"}, "method": {"name": "HSE06 supercell at one k-point, with the atoms held where r²SCAN left them after a search in PBEsol, and corrected for its size", "program": "VASP 6.6.1, with our DFT code for the band gap and the permittivities, and pydefect 0.10.1 for the correction"}, "notes": ["Charges from +1 to −1 were calculated, in a supercell of 72 atoms whose images lie 10.7 Å apart. There, at one mean-value k-point, away from Γ, VASP relaxed ten defect structures with PBEsol, and then, with r²SCAN, the best at each charge that the defect held. A relaxation stops, often at its first step in the second functional, once it is predicted to gain under 4 meV more in the first or 8 meV in the second, and that gain is counted. One that runs out of steps may have up to 50 meV left. The size correction (after Kumagai and Oba) uses a static permittivity of 12.2 to 15.5 by axis.", "This La has its usual valence at a charge of +1, so at −1 the last electrons may be trapped on the host's atoms beside it. Only the nearest neighbours are listed, so longer bonds may be left out.", "In such a compound of Nb, HSE06's gap may be too wide as well as too narrow, and the levels' depths err with it.", "The remaining notes are on the crystal's structure and ground state.", "In a wide-gap oxide of Ti, V, Nb, Ta, Mo or W, the gap in r²SCAN is typically 0 to 15% below the measured edge of absorption, by our tests."], "caution": "Some of these results are doubtful; see the notes after them.", "values": {"host_band_gap_eV": 4.21, "stable_charges": null, "transition_levels": [{"charges": "+1/-1", "above_valence_band_eV": null, "below_conduction_band_eV": null}]}, "structure": {"cell": {"a": 5.368, "c": 11.401}, "sites": [["Ba", "2b", 0, 0, 0], ["Nb", "2c", "1/3", "2/3", 0.25], ["Sb", "2d", "2/3", "1/3", 0.25], ["O", "12i", 0.0012, 0.393, 0.6523]], "relaxed_in": "r²SCAN", "starting_structure": "a calculated one from the Alexandria database"}, "ground_state": {"method": "r²SCAN", "program": "our DFT code", "energy_above_hull_meV_per_atom": 47, "magnetic_order": "none"}, "notes_on_the_results": {"notes": ["VASP then ran HSE06 on two of the defect's structures and on the perfect cell, with the atoms held. Those are the states that were stable in r²SCAN or might become so, with any other spin that lay lowest in PBEsol but that neither of the two could hold, and the hybrid hasn't tested any other charge. The valence-band top is the perfect cell's highest level, moved by r²SCAN's step from its k-point to the true top, and the gap of 4.2 eV is HSE06's by our DFT code. These values leave out spin–orbit coupling, which hardly changes the ground state's gap.", "The study in r²SCAN has these doubts. At a charge of −1, but for the move of the conduction-band bottom to HSE06's, electrons are bound hardly more deeply than in the perfect crystal, if at all, and may lie on the host. So that charge isn't counted. Whether a charge more negative than 0 is stable isn't known, since that turns on an energy that this method can't give. The hybrid ran only on its structures, so a level beside a charge of −1 isn't settled here either.", "As the Fermi level rises through the gap, the defect's charge seems to go from +1 to −1. (+1/−1) isn't settled: at a charge of 0, the search for a trapped electron found only one that has at most a quarter of its orbital on any one atom, and whose depth this method can't give. Such a carrier can still be a small polaron that one atom shares with its neighbours. By r²SCAN or r²SCAN+rVV10, with the self-interaction taken out, most that we examined had over two thirds of their orbital on seven atoms. Whatever that state's energy, the charges +1 and −1 cross 3.92 eV above the valence-band top and 0.29 eV below the conduction-band bottom, so the donor level is at least that deep. The charge of −1 may not be stable at all, since the state at a charge of 0 may lie lower.", "Counting from the valence-band top, the study from r²SCAN's energies, in the same gap, has (+1/−1) unsettled at 3.88 eV. Not all of that study's levels are settled.", "At a charge of +1, it has 6 O at 2.57 Å, where Ba had 6 O at 2.73 Å. At a charge of −1, it has 6 O at 2.36 to 2.77 Å, where Ba had 6 O at 2.73 Å.", "Where La has a partly filled d or f shell, its levels are less sure, since its structures and spins come from semilocal functionals, and a hybrid too can misplace such a shell. At a charge of −1 the extra electrons spread widely from each of the search's usual starting structures that settled in PBEsol, whose conduction band lies too low. So three distorted starting structures were relaxed again at a k-point where that band lies 0.40 eV higher. The lowest structure that kept those electrons localised was relaxed in r²SCAN at the usual k-point, and kept them there too."], "on_the_method": {"known_error": "Twenty donors' levels were 0.13 eV from measured ones on average, but the eight deeper than 0.1 eV were 0.3 off and the worst 1.2."}}, "run_times": {"this_property": ["Our DFT code, r²SCAN single point (18 atoms, 48 k-points): 11 s on 4 vCPUs (AMD EPYC).", "Our DFT code, HSE06 single point (18 atoms, 32 k-points): 29 s on 16 vCPUs (AMD EPYC).", "Our DFT code, r²SCAN single point with band energies (18 atoms, 75 k-points, bands at 4 k-points): 9 s on 4 vCPUs (AMD EPYC).", "Our DFT code, r²SCAN DFPT Γ-point phonons, permittivity and Born charges with their ground state (18 atoms, 48 k-points, further k-points of its own for the field's response): 33 s on 16 vCPUs (AMD EPYC).", "pydefect, finite-size charge corrections, 20 runs: 2 to 3 s each on 4 vCPUs, summing to 53 s.", "Its runs, timed or not, include those on the perfect crystal, and the semilocal search for the defect's structures."]}}